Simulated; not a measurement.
{"formula": "Ca2CuAu3Al4", "space_group": "P-4m2", "property": "orbital make-up of the electronic states", "method": {"name": "r²SCAN, with Löwdin's projections of the states", "program": "our DFT code", "known_error": "In our tests on 61 crystals, our DFT code and VASP agreed within 0.05 eV on a centre and 1 point on a share nine times in ten, but another choice of orbitals often changes a share by 10 to 60% of itself, and typically moves a centre by 0.1 eV, or by 0.3 for an early metal's d and 0.7 for a metal's p."}, "notes": ["Our DFT code projects the states on free atoms' orbitals, made orthogonal by Löwdin's method, and our own script averages over energy, so counts and shares are approximate.", "A shell's centre is the mean energy of the middle 80% of its filled states, over all its element's atoms, and its marks are the means around their 10% and 90% points. Its count includes its share of the bonds, so a formally empty shell has one too.", "Energies are from the Fermi level, and states are counted down to −12 eV, or −17 for Al 3p. A shell may have gaps between its marks, so its centre is a mean and needn't be a level. Weight in a distant band can pull a mark far out, and the centre too.", "Densities of states are of both spins, and are converged to about 5%, except beside narrow peaks and in dips. Those at the Fermi level are averaged over about 0.1 eV, so beside a steep edge they take in its tail.", "The rest of the states lies in shells that aren't named, such as most elements' outer s, or in no orbital, as between the atoms. Most metals' empty p shells aren't projected on, so their neighbours' counts and shares take in part of that weight.", "The empty d shell of Ca is projected on for the shares, and not for the counts.", "The d shell of Ca is wide enough to take in part of the neighbours' states, so its weight at the Fermi level can be too high.", "These states are calculated without spin–orbit coupling, which would split Au 5d."], "structure": {"cell": {"a": 4.298, "c": 10.582}, "sites": [["Ca", "2g", 0, 0.5, 0.2454], ["Cu", "1a", 0, 0, 0], ["Au", "1b", 0.5, 0.5, 0], ["Au", "2g", 0, 0.5, 0.6375], ["Al", "1c", 0.5, 0.5, 0.5], ["Al", "1d", 0, 0, 0.5], ["Al", "2g", 0, 0.5, 0.8764]], "relaxed_in": "r²SCAN", "starting_structure": "a calculated one from the Alexandria database"}, "values": {"filled_shells": {"Cu 3d": {"electrons_per_atom": 9.8, "centre_eV": -3.27, "lower_mark_eV": -3.9, "upper_mark_eV": -2.6}, "Au 5d": {"electrons_per_atom": 9.6, "centre_eV": -5.61, "lower_mark_eV": -6.5, "upper_mark_eV": -4.4}, "Al 3p": {"electrons_per_atom": 2.6, "centre_eV": -3.06, "lower_mark_eV": -6.9, "upper_mark_eV": -0.4}}, "states_at_the_fermi_level_per_eV_per_atom": 0.4, "mean_states_per_eV_per_atom_in_ranges_from_the_fermi_level": {"−1.5 to 0 eV": 0.42, "−0.3 to 0 eV": 0.44, "0 to 0.3 eV": 0.39, "0 to 1.5 eV": 0.34}, "shares_at_the_fermi_level_percent": {"Al 3p": 52, "Ca 3d": 22, "Au 5d": 7, "Cu 3d": 2, "the rest": 17}, "states_at_the_fermi_level_per_eV_per_atom_of_its_element": {"Ca 3d": 0.45, "Cu 3d": 0.099, "Au 5d": 0.091, "Al 3p": 0.52}}, "ground_state": {"method": "r²SCAN", "program": "our DFT code", "energy_above_hull_meV_per_atom": 33, "magnetic_order": "none"}, "notes_on_the_results": {"notes": ["Within 1.5 eV of the Fermi level the density of states, per eV and atom and averaged over about 0.1 eV, is highest (0.53) at −0.35 eV. Within 1.5 eV of the Fermi level it is lowest (0.27) at +1.30 eV."]}, "run_times": {"this_property": ["Our DFT code, r²SCAN single point with density of states, 2 runs (10 atoms, 256 k-points, 1,575-point k-mesh for the density of states): 22 to 28 s each on 16 vCPUs (AMD EPYC).", "Of these, the runs added for the analysis of the shells (methods run: r²SCAN) used 5.9 vCPU-minutes.", "Of these, the runs added for the analysis of the Fermi level (methods run: r²SCAN) used 7.5 vCPU-minutes.", "A calculation may also rest on runs that weren't added for it."]}}